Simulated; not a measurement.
{"formula": "ZrSb", "space_group": "P6_3/mmc", "property": "plasma frequency and Fermi velocity", "method": {"name": "r²SCAN+rVV10", "program": "The DFT code and BoltzTraP2 26.3.1", "known_error": "In our tests on 28 metals, its plasma frequencies missed the measured ones by 13% in the median and were mostly too high, most of all in the magnets Fe and FeSn, at 1.7 and 2.6 times the measured."}, "notes": ["BoltzTraP2 interpolated the bands from 3630 irreducible k-points. The sums over the Fermi surface are at 300 K, without spin–orbit coupling. The plasma frequency is Drude's, unscreened. All electrons are taken to have one mean free path λ, which isn't calculated. Correlations that make electrons heavier are left out."], "structure": {"cell": {"a": 4.106, "c": 13.561}, "sites": [["Zr", "4f", "1/3", "2/3", 0.6179], ["Sb", "2a", 0, 0, 0], ["Sb", "2c", "1/3", "2/3", 0.25]], "relaxed_in": "r²SCAN+rVV10", "starting_structure": "a calculated one from the Open Quantum Materials Database"}, "values": {"plasma_frequency_eV": 2.5, "rms_fermi_velocity_1e5_m_per_s": 3.86, "resistivity_times_mean_free_path_1e-16_ohm_m2": 31.9, "lowest_plasma_frequency_eV": 2.04, "highest_plasma_frequency_eV": 2.71, "resistivity_times_mean_free_path_along_best_axis_1e-16_ohm_m2": 28.3, "resistivity_times_mean_free_path_along_worst_axis_1e-16_ohm_m2": 42.8}, "ground_state": {"method": "r²SCAN+rVV10", "program": "dft", "energy_above_hull_meV_per_atom": 32, "magnetic_order": "none"}, "notes_on_the_results": {"notes": ["The plasma frequency is 2.71 eV in the ab plane and 2.04 along c, with a root mean square of 2.50. On their own k-mesh, these sums have 0.40 states per eV and atom at the Fermi level.", "The resistivity times λ is 28.3 × 10⁻¹⁶ Ω m² in the ab plane and 42.8 along c, with a harmonic mean of 31.9.", "The remaining notes are on the crystal's structure and ground state.", "The crystal lies 32 meV per atom above another structure of this formula, one from the Materials Project in space group Cmcm."]}, "run_times": {"this_property": ["r²SCAN+rVV10 single point with band energies (8 atoms, 300 k-points, bands at 48 k-points): 19 s on 4 vCPUs (Intel Xeon).", "r²SCAN+rVV10 single point with band energies, 11 runs (8 atoms, 300 k-points): from 7 s (bands at 320 k-points) to 44 s (bands at 1,472 k-points) on 16 vCPUs, summing to 3.9 min.", "BoltzTraP2, band interpolation and Boltzmann transport, 5 runs (8 atoms, 8 bands): from 4 s (90 irreducible k-points) to 23 s (1,472 irreducible k-points) on 4 vCPUs (AMD EPYC), summing to 45 s.", "BoltzTraP2, band interpolation and Boltzmann transport (8 atoms, 8 bands, 3,630 irreducible k-points): 86 s on 32 vCPUs (AMD EPYC).", "Together these used 1.9 vCPU-hours."]}}